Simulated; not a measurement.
{"material": "amorphous Ge₁₈Se₂₉Te₂₇S₂₆", "family": "selector and phase-change alloys", "design": {"base": "Se", "second": "Ge", "second_percent": 18, "third": "S", "third_percent": 26, "fourth": "Te", "fourth_percent": 27}, "nominal_atomic_percent": {"Ge": 18.0, "S": 26.0, "Se": 29.0, "Te": 27.0}, "method": "One cell of this glass, which learned potentials quenched from the melt and DFT then relaxed. One cell's values scatter about the glass's. The melts were cooled under a load, which was chosen to bring six trial glasses near their measured densities. So fast a quench leaves more disorder than a real glass has, and the composition may really crystallise or unmix. VASP then calculated the cells in r²SCAN+rVV10 at one k-point, without spin. A learned potential proposes how the ions follow a strain or a field, and directions in which it slides are pinned. That can leave one cell's modulus a fifth too high. The moduli are Voigt's averages, an upper bound. Neighbours are counted within 0.4 Å of the sum of their covalent radii but not across four-membered rings, and their means are over the atoms. The mean bond length averages each kind of bond's median. The formation energy is from the elements' crystals and molecules, with no correction. The electrons' responses are plain r²SCAN's. The spectrum is of independent electrons on a finer mesh, with the empty bands raised by HSE06's shift. Tauc's line is fitted where α is 100,000 to 400,000 per cm. The index is at 1550 nm, from that spectrum alone. The index leaves out the defects' absorption, below the Tauc gap or under 0.25 eV in r²SCAN. A nearly gapless cell's index can be a fifth from the others'.", "check_against_measurements": {"summary": "Against measurements on chalcogenide films and glasses, this method's mean error, and its root-mean-square error in a change, were: density 3% low and 4% (32 cases, and 1 with no value); Young's modulus 14% low and 20% (32 cases); index 7% high and 11% (18 cases); dielectric constant κ 4% high and 24% (8 cases, and 2 with no value); Tauc gap 22% low and 29% (27 cases). Over amorphous materials of all sorts, they were 1% high and 2% for 50 bond lengths, and 1% high and 13% for 53 coordination numbers. Between like materials the Tauc gap did no better than predicting no change. There were too few cases to judge dielectric constant κ. No formation energy or thermal conductivity was compared.", "properties": {"density": {"bar": "met", "least_change_taken_as_resolved": "10%"}, "Young's modulus": {"bar": "missed, with an error in a change of 20%, against a bar of 13% and 44% for predicting no change", "least_change_taken_as_resolved": "22%"}, "refractive index": {"bar": "missed, with an error in a change of 11%, against a bar of 3.5% and 22% for predicting no change", "least_change_taken_as_resolved": "13%"}, "mean bond length": {"bar": "missed, with an error in a change of 2.7% among films, against a bar of 2% and 22% for predicting no change", "least_change_taken_as_resolved": "4%"}, "mean coordination number": {"bar": "missed, with an error in a change of 13% (15% among films), against a bar of 10% and 69% for predicting no change", "least_change_taken_as_resolved": "17%"}}, "failed": {"Tauc gap, between like materials": "an error in a change of 29%, against a bar of 9% and 24% for predicting no change"}}, "atoms_in_the_cell": {"Ge": 18, "S": 26, "Se": 29, "Te": 27}, "density_g_per_cm3": 4.299, "youngs_modulus_gpa": 19.305, "mean_coordination": 2.36, "mean_bond_length_angstrom": 2.423, "formation_energy_ev_per_atom": -0.082, "bulk_modulus_gpa": 14.669, "shear_modulus_gpa": 7.537, "failures": [], "structure_from_the_learned_potential": {"cubic_cell_side_angstrom": 14.399, "positions_angstrom": {"Ge": [[6.259, 4.068, 9.462], [13.567, 4.258, 6.002], [13.472, 3.189, 12.126], [2.11, 7.764, 12.782], [7.731, 6.651, 0.252], [2.469, 5.218, 0.92], [6.809, 3.126, 13.033], [8.677, 9.971, 0.817], [5.691, 4.049, 5.906], [3.745, 1.789, 0.102], [11.501, 11.464, 13.891], [7.058, 9.172, 12.358], [14.099, 10.015, 12.148], [13.463, 4.58, 9.563], [11.024, 6.308, 7.797], [3.872, 4.879, 3.567], [12.511, 0.362, 13.58], [12.116, 7.297, 4.731]], "S": [[8.43, 7.859, 11.182], [4.354, 6.09, 1.734], [8.46, 3.888, 9.626], [4.929, 2.977, 4.097], [7.971, 10.938, 13.342], [11.689, 14.053, 11.626], [1.089, 6.827, 0.18], [12.491, 2.649, 10.178], [10.378, 11.306, 1.386], [10.438, 5.921, 4.243], [14.38, 1.473, 13.199], [14.058, 2.449, 4.973], [3.736, 6.488, 11.974], [0.546, 4.628, 11.256], [0.496, 8.126, 11.286], [3.714, 0.25, 13.001], [10.328, 12.698, 12.353], [6.029, 7.917, 13.907], [0.452, 4.688, 7.823], [5.679, 6.235, 9.074], [1.847, 4.254, 2.849], [13.405, 11.471, 10.596], [12.219, 7.923, 6.871], [3.201, 9.614, 13.271], [7.94, 4.164, 5.78], [9.558, 7.955, 0.254]], "Se": [[7.367, 5.949, 2.522], [2.505, 13.21, 1.704], [10.885, 1.265, 0.603], [2.889, 1.025, 2.243], [9.134, 12.052, 5.282], [5.14, 12.303, 11.849], [7.247, 10.108, 2.621], [5.11, 2.781, 7.827], [11.92, 6.337, 9.985], [8.53, 10.586, 8.611], [5.098, 3.417, 11.41], [11.896, 9.148, 3.365], [8.674, 6.813, 7.683], [8.235, 1.951, 2.906], [4.116, 9.924, 4.965], [5.811, 2.844, 0.746], [12.177, 9.279, 13.322], [6.073, 13.575, 0.797], [5.739, 10.27, 10.731], [11.62, 0.469, 6.126], [8.399, 4.923, 13.156], [11.353, 4.118, 6.888], [4.401, 6.054, 5.559], [13.445, 10.33, 8.726], [13.354, 12.771, 0.201], [11.91, 4.348, 13.513], [2.467, 3.608, 13.625], [14.043, 6.009, 4.383], [13.574, 13.533, 6.193]], "Te": [[3.016, 12.262, 10.13], [9.974, 9.488, 10.312], [10.134, 13.173, 7.36], [2.439, 9.042, 8.508], [1.986, 0.904, 7.465], [8.887, 1.605, 8.718], [1.35, 9.781, 2.433], [2.902, 0.652, 10.079], [1.17, 11.5, 7.68], [3.354, 5.945, 9.645], [8.135, 1.76, 5.558], [8.246, 0.968, 12.694], [7.149, 0.047, 10.371], [1.421, 11.247, 13.677], [8.604, 9.002, 6.407], [5.609, 12.903, 7.602], [4.719, 11.74, 1.907], [8.923, 7.709, 3.535], [4.875, 9.273, 7.308], [8.177, 13.92, 2.275], [6.769, 13.087, 4.946], [13.033, 4.536, 1.341], [1.971, 8.429, 4.746], [0.365, 12.102, 3.681], [3.347, 13.273, 6.069], [12.408, 2.005, 2.592], [12.604, 11.107, 5.168]]}}, "structure_relaxed_by_dft": {"cubic_cell_side_angstrom": 14.49, "positions_angstrom": {"Ge": [[6.284, 4.036, 9.448], [13.65, 4.255, 6.048], [13.544, 3.171, 12.19], [2.129, 7.783, 12.784], [7.762, 6.754, 0.255], [2.451, 5.297, 0.885], [6.844, 3.244, 13.096], [8.767, 10.036, 0.97], [5.677, 4.024, 5.894], [3.698, 1.872, 0.109], [11.578, 11.534, 14.001], [7.164, 9.288, 12.532], [14.181, 10.047, 12.152], [13.53, 4.596, 9.618], [11.062, 6.289, 7.842], [3.91, 4.876, 3.518], [12.642, 0.343, 13.661], [12.074, 7.168, 4.716]], "S": [[8.505, 7.993, 11.294], [4.349, 6.149, 1.701], [8.51, 3.901, 9.588], [4.951, 2.954, 4.074], [8.059, 11.036, 13.585], [11.76, 14.107, 11.723], [1.089, 6.917, 0.12], [12.591, 2.636, 10.204], [10.512, 11.386, 1.459], [10.382, 5.847, 4.247], [0.026, 1.457, 13.24], [14.299, 2.455, 5.087], [3.741, 6.448, 12.012], [0.513, 4.647, 11.326], [0.46, 8.128, 11.317], [3.662, 0.232, 13.185], [10.377, 12.824, 12.532], [6.056, 8.053, 14.051], [0.413, 4.755, 7.87], [5.685, 6.211, 9.046], [1.861, 4.282, 2.808], [13.363, 11.414, 10.527], [12.233, 7.886, 6.836], [3.252, 9.654, 13.1], [7.926, 4.236, 5.763], [9.616, 8.022, 0.355]], "Se": [[7.378, 5.856, 2.447], [2.311, 13.431, 1.827], [11.053, 1.099, 0.744], [2.678, 1.191, 2.227], [9.089, 12.144, 5.391], [5.193, 12.351, 12.042], [7.304, 10.126, 2.755], [5.198, 2.697, 7.806], [11.964, 6.343, 10.027], [8.754, 10.689, 8.669], [5.149, 3.41, 11.431], [11.899, 9.049, 3.299], [8.723, 6.855, 7.825], [8.427, 1.927, 2.834], [4.206, 9.947, 5.074], [5.814, 2.877, 0.7], [12.273, 9.34, 13.395], [5.93, 13.758, 0.871], [6.016, 10.458, 10.824], [11.966, 0.455, 6.007], [8.403, 5.057, 13.189], [11.421, 4.095, 6.932], [4.401, 6.029, 5.544], [13.698, 10.352, 8.647], [13.52, 12.787, 0.079], [11.916, 4.205, 13.59], [2.465, 3.684, 13.668], [14.047, 5.96, 4.354], [13.905, 13.584, 5.956]], "Te": [[3.215, 12.417, 10.295], [10.096, 9.592, 10.463], [10.394, 13.339, 7.289], [2.59, 9.132, 8.616], [1.793, 0.882, 7.812], [8.983, 1.642, 8.73], [1.43, 9.909, 2.553], [2.916, 0.702, 10.388], [1.316, 11.563, 7.748], [3.377, 5.975, 9.665], [8.466, 1.929, 5.49], [8.463, 1.211, 12.748], [7.329, 0.18, 10.504], [1.472, 11.236, 13.662], [8.633, 9.046, 6.559], [5.483, 13.074, 7.761], [4.549, 12.022, 2.118], [8.702, 7.612, 3.708], [5.048, 9.334, 7.401], [8.06, 13.972, 2.337], [6.749, 13.172, 5.043], [13.045, 4.52, 1.322], [1.998, 8.564, 4.813], [14.299, 12.239, 3.584], [3.425, 13.834, 6.163], [12.659, 1.957, 2.586], [12.578, 10.744, 5.087]]}}, "run_times": ["melt and quench on a learned NEP in LAMMPS, and an anneal on PET-MAD-S 1.6, 6 runs (100 atoms): 1,084 to 1,123 s each on 4 vCPUs (AMD EPYC).", "r²SCAN+rVV10 relaxation in VASP, 6 runs (100 atoms): 555 to 2,523 s each on 16 vCPUs (AMD EPYC).", "r²SCAN response to a field in VASP, 3 runs (100 atoms): 1,223 to 3,492 s each on 16 vCPUs (AMD EPYC).", "r²SCAN+rVV10 force constants in VASP, 3 runs (100 atoms): 699 to 1,072 s each on 16 vCPUs (Intel Xeon).", "r²SCAN+rVV10 elastic constants in VASP, 6 runs (100 atoms): 680 to 2,375 s each on 16 vCPUs (AMD EPYC, Intel Xeon).", "HSE06 levels in VASP, 4 runs (100 atoms): 176 to 189 s each on 16 vCPUs (AMD EPYC).", "r²SCAN optical spectrum in VASP, 4 runs (100 atoms): 488 to 1,366 s each on 16 vCPUs (AMD EPYC, Intel Xeon).", "r²SCAN response to a field in VASP, with no result: 111 s on 16 vCPUs (AMD EPYC)."]}